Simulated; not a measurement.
{"material": "Ge/Zn₀.₅Cd₀.₂₅Mg₀.₂₅S₀.₆₈₇₅Se₀.₃₁₂₅ on Ge(110)", "family": "junctions between semiconductors of different families", "design": {"substrate": "Ge", "face": "110", "first": "Ge", "second": "Zn0.5Cd0.25Mg0.25S0.6875Se0.3125"}, "junction": "Ge/Zn₀.₅Cd₀.₂₅Mg₀.₂₅S₀.₆₈₇₅Se₀.₃₁₂₅ on Ge(110)", "substrate": "Ge", "face": "110", "method": "VASP. Each layer is strained to the substrate's lattice and relaxed in r²SCAN+rVV10. Its band edges are HSE06's, plus the shift that spin–orbit coupling gives the valence edge in r²SCAN. A superlattice of the two, relaxed in r²SCAN, lines them up. An alloy's conduction edge is the centre of its lowest unfolded valley. Its valence edge comes from the centre of its cell's three top levels, split again by the standard three-band formula, with its parents' calculated splitting under this strain and the cell's own strength of spin–orbit coupling.", "check_against_measurements": {"summary": "Against 14 measured junctions between families, the barrier for holes missed by 0.38 eV on average and by up to 0.75. Ten have germanium or its tin alloy as one side, six of them from one laboratory, and all ten steps came out too large in size. Only two join a III–V to a II–VI, and both came out about 0.2 eV too small. The other two, with silicon and copper chloride, came out 0.6 eV too small, and silicon-rich layers were left out of these rules after that was seen. Ten were measured on (001), where the offset depends on the interface's make-up, and all were calculated on (110). Barriers for electrons missed by 0.34 on average, their changes were no better than predicting none, and the gaps weren't scored.", "properties": {"barrier for holes": {"bar": "missed, with values 0.38 eV off on average against a bar of 0.34, though its error in a change is 0.17 where predicting no change has 0.49", "least_change_taken_as_resolved": "0.65 eV"}}, "failed": {"barrier for electrons": "an error in a change of 0.34 eV, against a bar of 0.17 and 0.33 for predicting no change"}}, "limits": "The atoms are at rest and the interfaces abrupt. Each layer is taken as coherent and uniform, whether or not it could be grown so. This method's gaps are mostly too small, by up to about 0.3 eV in cubic III–V compounds, 0.5 in cubic II–VI ones and 0.9 in ZnO, so it can close a narrow gap that is really open. Real interfaces between families mix and dope each other, which is left out. Against the centre of the top levels in cells of 256 atoms, in r²SCAN without spin–orbit coupling, an alloy's valence edge was mostly within 0.04 eV, but up to 0.12 too low in alloys of very unlike anions, whose highest, partly localised level lay up to 0.18 above it. The small cell also mixes the valleys, so the conduction edge can lie 0.3 eV above the cell's lowest level, and is then uncertain by about 0.1.", "definition": "A barrier is the step in energy that a carrier meets in passing from the first layer into the second, as the mean of the superlattice's two interfaces. For electrons it is the second layer's conduction edge less the first's, and for holes the first layer's valence edge less the second's.", "barriers_eV": {"HSE06": {"electrons": -0.01, "holes": 2.035}, "HSE06 with spin–orbit coupling": {"electrons": -0.01, "holes": 2.064}}, "alignment_as_calculated": "of type II, with electrons in the second layer and holes in the first, whose edges lie 0.71 eV apart, though its smaller barrier is near enough to zero for the method's error to change the type", "first_layer": {"material": "Ge", "cell": "four atoms", "unstrained_a_by_Vegards_law_A": 5.65, "mean_strain_in_plane_percent": 0.0, "strain_along_growth_axis_percent": -0.0, "mean_tensile_stress_in_plane_GPa": -0.1, "mean_bond_lengths_A": {"Ge–Ge": 2.447}, "band_gap_eV": {"HSE06": 0.812, "HSE06 with spin–orbit coupling": 0.716}, "HSE06_valleys_above_conduction_edge_eV": {"L": [-0.0, -0.0, 0.0, 0.0], "Γ": [0.09], "Δ": [0.24, 0.24, 0.24], "X": [0.44, 0.44, 0.44]}, "r2SCAN_splitting_of_top_two_valence_bands_eV": 0.0, "structure_before_relaxing": {"cell_A": [[3.995, 0.0, 0.0], [0.0, 5.65, 0.0], [0.0, 0.0, 3.995]], "symbols": ["Ge", "Ge", "Ge", "Ge"], "positions_A": [[0.0, 0.0, 0.999], [0.0, 1.412, 2.996], [1.998, 2.825, 2.996], [1.998, 4.238, 0.999]]}, "structure_after_relaxing": {"cell_A": [[3.995, 0.0, 0.0], [0.0, 5.65, 0.0], [0.0, 0.0, 3.995]], "symbols": ["Ge", "Ge", "Ge", "Ge"], "positions_A": [[0.0, 0.0, 0.999], [0.0, 1.412, 2.996], [1.998, 2.825, 2.996], [1.998, 4.238, 0.999]]}}, "second_layer": {"material": "Zn0.5Cd0.25Mg0.25S0.6875Se0.3125", "cell": "one special quasirandom structure of 32 atoms", "unstrained_a_by_Vegards_law_A": 5.648, "mean_strain_in_plane_percent": 0.04, "strain_along_growth_axis_percent": -0.06, "mean_tensile_stress_in_plane_GPa": 0.2, "mean_bond_lengths_A": {"Cd–S": 2.531, "Cd–Se": 2.615, "Mg–S": 2.455, "Mg–Se": 2.532, "Zn–S": 2.35, "Zn–Se": 2.449}, "band_gap_eV": {"HSE06": 2.837, "HSE06 with spin–orbit coupling": 2.77}, "HSE06_valleys_above_conduction_edge_eV": {"Γ": [0.0], "X": [1.36, 1.38, 1.31], "L": [1.53, 1.53, 1.45, 1.45], "Δ": [1.51, 1.52, 1.48]}, "splitting_of_top_two_valence_bands_from_its_parents_under_this_strain_eV": 0.002, "small_cells_own_highest_level_above_the_valence_edge_eV": 0.034, "structure_before_relaxing": {"cell_A": [[7.99, 0.0, 0.0], [0.0, 11.3, 0.0], [0.0, 0.0, 7.986]], "symbols": ["Cd", "S", "Mg", "Se", "Zn", "Se", "Mg", "Se", "Zn", "Se", "Zn", "S", "Zn", "S", "Mg", "S", "Cd", "S", "Zn", "Se", "Mg", "S", "Cd", "S", "Cd", "S", "Zn", "S", "Zn", "S", "Zn", "S"], "positions_A": [[0.0, 0.0, 0.998], [0.0, 1.412, 2.995], [1.998, 2.825, 2.995], [1.998, 4.238, 0.998], [0.0, 0.0, 4.991], [0.0, 1.412, 6.988], [1.998, 2.825, 6.988], [1.998, 4.238, 4.991], [0.0, 5.65, 0.998], [0.0, 7.062, 2.995], [1.998, 8.475, 2.995], [1.998, 9.888, 0.998], [0.0, 5.65, 4.991], [0.0, 7.062, 6.988], [1.998, 8.475, 6.988], [1.998, 9.888, 4.991], [3.995, 0.0, 0.998], [3.995, 1.412, 2.995], [5.993, 2.825, 2.995], [5.993, 4.238, 0.998], [3.995, 0.0, 4.991], [3.995, 1.412, 6.988], [5.993, 2.825, 6.988], [5.993, 4.238, 4.991], [3.995, 5.65, 0.998], [3.995, 7.062, 2.995], [5.993, 8.475, 2.995], [5.993, 9.888, 0.998], [3.995, 5.65, 4.991], [3.995, 7.062, 6.988], [5.993, 8.475, 6.988], [5.993, 9.888, 4.991]]}, "structure_after_relaxing": {"cell_A": [[7.99, 0.0, 0.0], [0.0, 11.3, 0.0], [0.0, 0.0, 7.982]], "symbols": ["Cd", "S", "Mg", "Se", "Zn", "Se", "Mg", "Se", "Zn", "Se", "Zn", "S", "Zn", "S", "Mg", "S", "Cd", "S", "Zn", "Se", "Mg", "S", "Cd", "S", "Cd", "S", "Zn", "S", "Zn", "S", "Zn", "S"], "positions_A": [[-0.02, -0.12, 1.115], [-0.078, 1.413, 3.137], [1.982, 2.773, 3.06], [1.905, 4.274, 1.012], [-0.033, -0.137, 4.894], [0.048, 1.268, 6.878], [2.055, 2.802, 6.955], [2.028, 4.413, 5.001], [-0.026, 5.758, 0.946], [-0.0, 7.105, 3.003], [2.031, 8.483, 3.039], [2.027, 9.69, 1.046], [-0.07, 5.701, 5.015], [-0.087, 7.04, 6.957], [1.942, 8.447, 6.901], [1.933, 9.885, 4.903], [4.032, -0.052, 1.048], [4.077, 1.481, 3.076], [6.017, 2.824, 3.108], [6.07, 4.244, 1.113], [4.0, -0.083, 4.96], [3.961, 1.332, 6.923], [5.968, 2.861, 6.888], [5.977, 4.387, 4.873], [4.002, 5.844, 1.006], [4.003, 7.226, 3.125], [5.967, 8.483, 3.044], [5.977, 9.637, 0.995], [4.078, 5.779, 4.952], [4.056, 7.176, 6.832], [6.018, 8.448, 6.929], [6.041, 9.821, 4.984]]}}, "superlattice_before_relaxing": {"cell_A": [[7.99, 0.0, 0.0], [0.0, 11.3, 0.0], [0.0, 0.0, 31.945]], "symbols": ["Ge", "Ge", "Ge", "Ge", "Ge", "Ge", "Ge", "Ge", "Ge", "Ge", "Ge", "Ge", "Ge", "Ge", "Ge", "Ge", "Ge", "Ge", "Ge", "Ge", "Ge", "Ge", "Ge", "Ge", "Ge", "Ge", "Ge", "Ge", "Ge", "Ge", "Ge", "Ge", "Ge", "Ge", "Ge", "Ge", "Ge", "Ge", "Ge", "Ge", "Ge", "Ge", "Ge", "Ge", "Ge", "Ge", "Ge", "Ge", "Ge", "Ge", "Ge", "Ge", "Ge", "Ge", "Ge", "Ge", "Ge", "Ge", "Ge", "Ge", "Ge", "Ge", "Ge", "Ge", "Cd", "S", "Mg", "Se", "Zn", "Se", "Mg", "Se", "Zn", "Se", "Zn", "S", "Zn", "S", "Mg", "S", "Cd", "S", "Zn", "Se", "Mg", "S", "Cd", "S", "Cd", "S", "Zn", "S", "Zn", "S", "Zn", "S", "Cd", "S", "Mg", "Se", "Zn", "Se", "Mg", "Se", "Zn", "Se", "Zn", "S", "Zn", "S", "Mg", "S", "Cd", "S", "Zn", "Se", "Mg", "S", "Cd", "S", "Cd", "S", "Zn", "S", "Zn", "S", "Zn", "S"], "positions_A": [[7.99, 0.0, 0.999], [7.99, 1.412, 2.996], [1.998, 2.825, 2.996], [1.998, 4.238, 0.999], [7.99, 0.0, 4.994], [7.99, 1.412, 6.992], [1.998, 2.825, 6.992], [1.998, 4.238, 4.994], [7.99, 0.0, 8.989], [7.99, 1.412, 10.987], [1.998, 2.825, 10.987], [1.998, 4.238, 8.989], [7.99, 0.0, 12.984], [7.99, 1.412, 14.982], [1.998, 2.825, 14.982], [1.998, 4.238, 12.984], [7.99, 5.65, 0.999], [7.99, 7.062, 2.996], [1.998, 8.475, 2.996], [1.998, 9.888, 0.999], [7.99, 5.65, 4.994], [7.99, 7.062, 6.992], [1.998, 8.475, 6.992], [1.998, 9.888, 4.994], [7.99, 5.65, 8.989], [7.99, 7.062, 10.987], [1.998, 8.475, 10.987], [1.998, 9.888, 8.989], [7.99, 5.65, 12.984], [7.99, 7.062, 14.982], [1.998, 8.475, 14.982], [1.998, 9.888, 12.984], [3.995, 0.0, 0.999], [3.995, 1.412, 2.996], [5.993, 2.825, 2.996], [5.993, 4.238, 0.999], [3.995, 0.0, 4.994], [3.995, 1.412, 6.992], [5.993, 2.825, 6.992], [5.993, 4.238, 4.994], [3.995, 0.0, 8.989], [3.995, 1.412, 10.987], [5.993, 2.825, 10.987], [5.993, 4.238, 8.989], [3.995, 0.0, 12.984], [3.995, 1.412, 14.982], [5.993, 2.825, 14.982], [5.993, 4.238, 12.984], [3.995, 5.65, 0.999], [3.995, 7.062, 2.996], [5.993, 8.475, 2.996], [5.993, 9.888, 0.999], [3.995, 5.65, 4.994], [3.995, 7.062, 6.992], [5.993, 8.475, 6.992], [5.993, 9.888, 4.994], [3.995, 5.65, 8.989], [3.995, 7.062, 10.987], [5.993, 8.475, 10.987], [5.993, 9.888, 8.989], [3.995, 5.65, 12.984], [3.995, 7.062, 14.982], [5.993, 8.475, 14.982], [5.993, 9.888, 12.984], [7.97, 11.18, 17.095], [7.913, 1.413, 19.117], [1.982, 2.773, 19.04], [1.905, 4.274, 16.992], [7.957, 11.163, 20.875], [0.048, 1.268, 22.858], [2.055, 2.802, 22.936], [2.028, 4.413, 20.982], [7.965, 5.758, 16.927], [7.99, 7.105, 18.984], [2.031, 8.483, 19.02], [2.027, 9.69, 17.026], [7.92, 5.701, 20.996], [7.903, 7.04, 22.938], [1.942, 8.447, 22.882], [1.933, 9.885, 20.883], [4.032, 11.248, 17.029], [4.077, 1.481, 19.057], [6.017, 2.824, 19.088], [6.07, 4.244, 17.094], [4.0, 11.217, 20.94], [3.961, 1.332, 22.903], [5.968, 2.861, 22.868], [5.977, 4.387, 20.853], [4.002, 5.844, 16.987], [4.003, 7.226, 19.105], [5.967, 8.483, 19.024], [5.977, 9.637, 16.975], [4.078, 5.779, 20.933], [4.056, 7.176, 22.813], [6.018, 8.448, 22.91], [6.041, 9.821, 20.965], [7.97, 11.18, 25.078], [7.913, 1.413, 27.1], [1.982, 2.773, 27.023], [1.905, 4.274, 24.975], [7.957, 11.163, 28.857], [0.048, 1.268, 30.841], [2.055, 2.802, 30.918], [2.028, 4.413, 28.964], [7.965, 5.758, 24.909], [7.99, 7.105, 26.966], [2.031, 8.483, 27.002], [2.027, 9.69, 25.008], [7.92, 5.701, 28.978], [7.903, 7.04, 30.92], [1.942, 8.447, 30.864], [1.933, 9.885, 28.866], [4.032, 11.248, 25.011], [4.077, 1.481, 27.039], [6.017, 2.824, 27.071], [6.07, 4.244, 25.076], [4.0, 11.217, 28.923], [3.961, 1.332, 30.886], [5.968, 2.861, 30.851], [5.977, 4.387, 28.836], [4.002, 5.844, 24.969], [4.003, 7.226, 27.088], [5.967, 8.483, 27.007], [5.977, 9.637, 24.957], [4.078, 5.779, 28.915], [4.056, 7.176, 30.795], [6.018, 8.448, 30.892], [6.041, 9.821, 28.947]]}, "superlattice_after_relaxing": {"cell_A": [[7.99, 0.0, 0.0], [0.0, 11.3, 0.0], [0.0, 0.0, 31.945]], "symbols": ["Ge", "Ge", "Ge", "Ge", "Ge", "Ge", "Ge", "Ge", "Ge", "Ge", "Ge", "Ge", "Ge", "Ge", "Ge", "Ge", "Ge", "Ge", "Ge", "Ge", "Ge", "Ge", "Ge", "Ge", "Ge", "Ge", "Ge", "Ge", "Ge", "Ge", "Ge", "Ge", "Ge", "Ge", "Ge", "Ge", "Ge", "Ge", "Ge", "Ge", "Ge", "Ge", "Ge", "Ge", "Ge", "Ge", "Ge", "Ge", "Ge", "Ge", "Ge", "Ge", "Ge", "Ge", "Ge", "Ge", "Ge", "Ge", "Ge", "Ge", "Ge", "Ge", "Ge", "Ge", "Cd", "S", "Mg", "Se", "Zn", "Se", "Mg", "Se", "Zn", "Se", "Zn", "S", "Zn", "S", "Mg", "S", "Cd", "S", "Zn", "Se", "Mg", "S", "Cd", "S", "Cd", "S", "Zn", "S", "Zn", "S", "Zn", "S", "Cd", "S", "Mg", "Se", "Zn", "Se", "Mg", "Se", "Zn", "Se", "Zn", "S", "Zn", "S", "Mg", "S", "Cd", "S", "Zn", "Se", "Mg", "S", "Cd", "S", "Cd", "S", "Zn", "S", "Zn", "S", "Zn", "S"], "positions_A": [[8.006, 0.001, 1.099], [7.999, 1.639, 2.941], [2.001, 3.075, 2.976], [2.005, 4.35, 0.891], [7.991, 0.225, 4.953], [7.987, 1.624, 6.959], [1.995, 3.032, 6.996], [1.997, 4.432, 5.0], [7.987, 0.205, 8.947], [7.986, 1.626, 10.93], [1.997, 3.034, 10.98], [1.996, 4.451, 8.985], [7.986, 0.218, 12.912], [7.99, 1.517, 14.95], [1.982, 2.918, 14.832], [1.989, 4.484, 12.96], [8.008, 5.767, 1.059], [8.001, 7.305, 2.976], [2.001, 8.718, 3.018], [2.005, 9.904, 0.895], [7.992, 5.847, 4.956], [7.988, 7.27, 6.956], [1.995, 8.685, 7.0], [1.994, 10.112, 5.013], [7.986, 5.861, 8.962], [7.986, 7.279, 10.956], [1.996, 8.682, 11.013], [1.995, 10.094, 9.005], [7.986, 5.894, 12.96], [7.981, 7.122, 15.068], [1.971, 8.556, 14.95], [1.983, 10.107, 13.022], [3.988, 0.022, 1.072], [3.99, 1.636, 2.94], [5.993, 3.042, 3.013], [5.985, 4.417, 1.011], [3.993, 0.219, 4.952], [3.995, 1.624, 6.958], [5.992, 3.034, 7.009], [5.994, 4.435, 5.013], [3.992, 0.206, 8.95], [3.99, 1.611, 10.947], [5.985, 3.032, 10.997], [5.987, 4.451, 9.0], [3.989, 0.209, 12.945], [3.988, 1.548, 14.968], [6.0, 2.911, 14.866], [5.993, 4.481, 12.984], [3.977, 5.787, 1.064], [3.986, 7.307, 2.986], [5.991, 8.691, 3.005], [5.995, 9.923, 0.905], [3.994, 5.842, 4.956], [3.994, 7.274, 6.947], [5.992, 8.688, 6.988], [5.994, 10.109, 4.992], [3.992, 5.865, 8.945], [3.992, 7.272, 10.94], [5.986, 8.683, 11.006], [5.989, 10.095, 8.996], [3.992, 5.884, 12.936], [3.991, 7.206, 14.972], [6.008, 8.557, 14.936], [5.997, 10.112, 13.014], [7.973, 11.239, 16.956], [7.915, 1.204, 19.189], [1.981, 2.517, 19.055], [1.905, 4.064, 17.003], [7.969, 10.947, 20.919], [0.052, 1.072, 22.892], [2.053, 2.614, 22.903], [2.024, 4.219, 20.944], [7.969, 5.617, 16.94], [7.986, 6.908, 19.037], [2.028, 8.279, 19.018], [2.007, 9.62, 17.062], [7.916, 5.505, 21.036], [7.913, 6.832, 22.98], [1.959, 8.227, 22.896], [1.947, 9.671, 20.899], [4.01, 11.26, 16.958], [4.074, 1.276, 19.163], [6.016, 2.576, 19.104], [6.077, 4.022, 17.076], [4.021, 10.992, 20.996], [3.951, 1.134, 22.937], [5.962, 2.655, 22.84], [5.976, 4.196, 20.831], [4.011, 5.692, 17.001], [4.005, 7.037, 19.158], [5.967, 8.29, 19.034], [5.981, 9.607, 17.058], [4.076, 5.586, 20.972], [4.062, 6.954, 22.868], [6.022, 8.234, 22.921], [6.052, 9.608, 20.992], [7.967, 10.986, 25.11], [7.92, 1.212, 27.144], [1.979, 2.57, 27.001], [1.907, 4.059, 24.959], [7.963, 10.943, 28.893], [0.013, 1.144, 30.85], [2.072, 2.646, 30.916], [2.024, 4.212, 28.931], [7.963, 5.539, 24.944], [7.993, 6.899, 26.989], [2.031, 8.282, 26.974], [2.024, 9.492, 24.997], [7.905, 5.476, 28.995], [7.899, 6.909, 30.904], [1.982, 8.269, 30.806], [1.959, 9.701, 28.821], [4.025, 11.056, 25.047], [4.069, 1.282, 27.085], [6.017, 2.61, 27.067], [6.07, 4.02, 25.069], [4.035, 11.008, 28.949], [3.987, 1.147, 30.939], [5.945, 2.828, 30.988], [5.974, 4.173, 28.813], [4.005, 5.624, 25.032], [4.001, 7.022, 27.148], [5.967, 8.274, 26.981], [5.972, 9.443, 24.956], [4.086, 5.553, 28.968], [4.088, 6.941, 30.909], [6.012, 8.406, 30.96], [6.046, 9.615, 28.897]]}, "run_times": ["r²SCAN+rVV10 relaxation of a strained layer in VASP, 2 runs (4 to 32 atoms): 65 to 5,311 s each on 16 vCPUs (AMD EPYC, Intel Xeon).", "r²SCAN and HSE06 levels of a strained layer in VASP, 2 runs (4 to 32 atoms): 246 to 1,990 s each on 16 vCPUs (AMD EPYC, Intel Xeon).", "r²SCAN levels of a strained layer, without and with spin–orbit coupling, in VASP, 2 runs (4 to 32 atoms): 62 to 809 s each on 16 vCPUs (AMD EPYC, Intel Xeon).", "r²SCAN relaxation of the superlattice in VASP (128 atoms): 2,858 s on 60 vCPUs (AMD EPYC)."]}